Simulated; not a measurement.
{"material": "amorphous Hf₀.₈Al₀.₂O₁.₁₆N₀.₅ on InGaAs₂", "family": "amorphous insulators on silicon, germanium and other cubic channels", "design": {"channel": "InGaAs2", "host": "Hf", "guest": "Al", "share": 0.2, "nitrogen": 0.3}, "what": "one cell of amorphous Hf₀.₈Al₀.₂O₁.₁₆N₀.₅", "formula": "Al8Hf32N20O46", "method": "Quenched from the melt with the learned potential PET-MAD, which also gave the vibrations, and relaxed with its cell in r²SCAN (our DFT code). The gap with vibrations is from one snapshot, so its difference from the gap at rest is noisy. A gap is at Γ. It passes over one filled level for every 20 anions, and up to as many empty ones that are spread over fewer than ten atoms. The optical permittivity is from r²SCAN in VASP.", "check_against_measurements": {"summary": "This method failed its check, against internal photoemission from one group on 12 channels and photoemission from seven groups on silicon. Between channels, a change in the insulator's conduction edge over the channel's valence edge was 0.68 eV off (root mean square), where 0.5 was allowed and predicting no change gives 0.70. A change of insulator was 0.69 eV off for electrons, against 0.64, and 0.87 for holes, against 0.92. Without silica, both were about twice as far off as predicting no change. Against internal photoemission, the conduction edges of insulators other than silica lay 0.5 eV too low on silicon, on average, and 0.5 eV too high on germanium. Barriers for holes were 0.7 eV too high on average, and Al₂O₃'s and HfO₂'s on silicon 0.9 to 2.3 eV too high. Nine of the alloy channels weren't compared, SiGe among them. The channel's gap, which the barrier for electrons subtracts, is unchecked, as are the density, the permittivity and the bonds.", "properties": {}}, "caveats": ["By our own rule, a cell is partly crystallised if its cations' strongest Bragg peak is over half a perfect crystal's. Glassy ones have 0.15 to 0.4 of it, and some lie between.", "The hybrid's gaps of these glasses can miss those of real films by about 2 eV either way. Silica's is 9.9 eV against a measured 8.9 (Afanas'ev and Stesmans, 2000)."], "quench_ps": 13.8, "partly_crystallised": false, "density_g_cm3": 8.583, "optical_permittivity_zz": 4.805, "gap_ev": {"r2scan": 3.269, "hse06": 4.095, "dielectric_dependent_pbe0": 4.508, "dielectric_dependent_pbe0_with_vibrations": 4.378}, "cations": {"Al": {"anions_around": 4.375, "median_bond_angstrom": 1.811}, "Hf": {"anions_around": 6.125, "median_bond_angstrom": 2.12}}, "largest_force_left_ev_angstrom": 0.03, "structure_from_learned_potential": {"lattice_angstrom": [[11.028, 0.0, 0.0], [0.0, 11.028, 0.0], [0.0, 0.0, 11.028]], "sites_fractional": [["Al", 0.1033, 0.3989, 0.5482], ["O", 0.382, 0.4056, 0.9681], ["O", 0.0765, 0.1167, 0.1821], ["Hf", 0.983, 0.9674, 0.5758], ["Hf", 0.0169, 0.8924, 0.8581], ["O", 0.3865, 0.4487, 0.224], ["N", 0.6059, 0.2808, 0.0995], ["Hf", 0.844, 0.4872, 0.4309], ["O", 0.8757, 0.93, 0.2328], ["O", 0.3491, 0.4757, 0.6075], ["O", 0.1586, 0.3659, 0.1248], ["O", 0.1181, 0.5541, 0.6016], ["O", 0.1996, 0.9035, 0.9137], ["N", 0.8086, 0.1695, 0.3897], ["Hf", 0.9674, 0.2325, 0.3286], ["Al", 0.2108, 0.0368, 0.2269], ["Hf", 0.4879, 0.8289, 0.1507], ["O", 0.4793, 0.1597, 0.927], ["Al", 0.2683, 0.6096, 0.6586], ["Hf", 0.2838, 0.3604, 0.7917], ["N", 0.934, 0.4112, 0.256], ["Al", 0.2931, 0.4473, 0.0927], ["Hf", 0.2566, 0.8112, 0.4143], ["Hf", 0.5337, 0.344, 0.262], ["O", 0.8436, 0.9012, 0.4607], ["O", 0.8396, 0.6706, 0.3414], ["O", 0.0601, 0.7154, 0.8853], ["Hf", 0.332, 0.4992, 0.4128], ["N", 0.9577, 0.3476, 0.4862], ["O", 0.6327, 0.2206, 0.6153], ["N", 0.4867, 0.9317, 0.0009], ["O", 0.647, 0.4571, 0.7568], ["Hf", 0.9653, 0.8002, 0.3223], ["Hf", 0.8269, 0.4104, 0.8485], ["N", 0.6488, 0.0047, 0.7697], ["Hf", 0.7806, 0.3724, 0.1266], ["O", 0.0533, 0.1023, 0.4529], ["N", 0.8521, 0.6069, 0.5782], ["N", 0.8582, 0.5928, 0.8229], ["Hf", 0.8125, 0.2406, 0.5671], ["Al", 0.262, 0.9116, 0.6934], ["O", 0.5757, 0.5668, 0.5583], ["Al", 0.2021, 0.7126, 0.1789], ["Hf", 0.7157, 0.9216, 0.6188], ["Hf", 0.0618, 0.2397, 0.0367], ["Hf", 0.2175, 0.1306, 0.538], ["O", 0.2591, 0.6505, 0.3158], ["Hf", 0.7928, 0.6927, 0.967], ["N", 0.1297, 0.0214, 0.6867], ["N", 0.3897, 0.9844, 0.7674], ["Hf", 0.0445, 0.1789, 0.7605], ["Hf", 0.7353, 0.008, 0.3519], ["Hf", 0.5558, 0.0963, 0.0916], ["O", 0.3589, 0.6862, 0.5184], ["Hf", 0.5074, 0.1283, 0.7174], ["O", 0.5163, 0.1598, 0.2831], ["N", 0.1881, 0.2134, 0.8971], ["O", 0.3957, 0.8889, 0.316], ["O", 0.6599, 0.7262, 0.8544], ["O", 0.8394, 0.5867, 0.1104], ["N", 0.8715, 0.0868, 0.6712], ["O", 0.1998, 0.5813, 0.0666], ["N", 0.9442, 0.3846, 0.9957], ["N", 0.611, 0.9959, 0.4857], ["N", 0.6836, 0.4562, 0.2738], ["O", 0.7194, 0.3941, 0.5163], ["N", 0.959, 0.0847, 0.917], ["O", 0.9221, 0.3164, 0.7256], ["O", 0.1951, 0.396, 0.4151], ["Hf", 0.0157, 0.5086, 0.1274], ["N", 0.1706, 0.2799, 0.6496], ["O", 0.271, 0.1039, 0.3594], ["Hf", 0.3196, 0.0485, 0.9356], ["Hf", 0.9824, 0.6573, 0.6953], ["O", 0.5607, 0.7088, 0.3481], ["O", 0.3252, 0.7608, 0.088], ["O", 0.6967, 0.4601, 0.9814], ["O", 0.7187, 0.0588, 0.0032], ["O", 0.8843, 0.8541, 0.9856], ["O", 0.21, 0.7587, 0.7031], ["O", 0.1633, 0.8753, 0.2509], ["O", 0.4039, 0.1482, 0.556], ["O", 0.2427, 0.5422, 0.8103], ["O", 0.0761, 0.8206, 0.4672], ["Hf", 0.8754, 0.0282, 0.0755], ["Hf", 0.5439, 0.3904, 0.6038], ["O", 0.6146, 0.9619, 0.2143], ["N", 0.4532, 0.3078, 0.7538], ["O", 0.4045, 0.7238, 0.835], ["N", 0.9274, 0.8384, 0.7036], ["Hf", 0.5578, 0.3435, 0.9192], ["O", 0.0429, 0.6852, 0.2006], ["Hf", 0.6917, 0.6352, 0.2462], ["Hf", 0.5262, 0.857, 0.8302], ["Hf", 0.4506, 0.0455, 0.4076], ["Al", 0.7721, 0.0988, 0.8371], ["N", 0.6016, 0.7839, 0.6337], ["O", 0.3238, 0.0665, 0.1179], ["O", 0.7178, 0.2498, 0.8562], ["O", 0.8721, 0.2016, 0.146], ["Al", 0.5253, 0.7075, 0.5072], ["O", 0.469, 0.3758, 0.4318], ["O", 0.6321, 0.7219, 0.0985], ["Hf", 0.246, 0.7044, 0.912], ["Hf", 0.7003, 0.6245, 0.6915], ["O", 0.2984, 0.9409, 0.5356]]}, "structure_after_r2scan": {"lattice_angstrom": [[10.932, 0.033, 0.034], [0.033, 11.017, -0.15], [0.034, -0.15, 11.156]], "sites_fractional": [["Al", 0.104, 0.3972, 0.5505], ["O", 0.3802, 0.4087, 0.9682], ["O", 0.085, 0.1236, 0.187], ["Hf", 0.9847, 0.966, 0.5759], ["Hf", 0.0144, 0.8897, 0.8587], ["O", 0.3851, 0.4475, 0.2262], ["N", 0.6022, 0.2831, 0.099], ["Hf", 0.8428, 0.4868, 0.4341], ["O", 0.8777, 0.9305, 0.228], ["O", 0.3493, 0.4763, 0.6094], ["O", 0.1588, 0.3657, 0.1221], ["O", 0.1196, 0.5539, 0.6004], ["O", 0.1969, 0.9055, 0.9177], ["N", 0.8108, 0.1699, 0.3899], ["Hf", 0.9711, 0.2323, 0.3291], ["Al", 0.2177, 0.0391, 0.2268], ["Hf", 0.4893, 0.8321, 0.1427], ["O", 0.4765, 0.1618, 0.9264], ["Al", 0.2696, 0.6125, 0.6612], ["Hf", 0.2814, 0.3627, 0.795], ["N", 0.9364, 0.409, 0.2559], ["Al", 0.2935, 0.4477, 0.095], ["Hf", 0.2619, 0.8132, 0.4083], ["Hf", 0.5343, 0.3455, 0.2645], ["O", 0.8471, 0.9054, 0.4561], ["O", 0.8431, 0.672, 0.3441], ["O", 0.0595, 0.7147, 0.8853], ["Hf", 0.3298, 0.4991, 0.4152], ["N", 0.9575, 0.3484, 0.4869], ["O", 0.6317, 0.2202, 0.6152], ["N", 0.4849, 0.93, 0.9951], ["O", 0.647, 0.4555, 0.7586], ["Hf", 0.9658, 0.8038, 0.3205], ["Hf", 0.8268, 0.4098, 0.8494], ["N", 0.6471, 0.0038, 0.7658], ["Hf", 0.7811, 0.3711, 0.1258], ["O", 0.0532, 0.1043, 0.4582], ["N", 0.851, 0.6071, 0.5818], ["N", 0.8583, 0.5917, 0.8241], ["Hf", 0.8129, 0.2405, 0.5673], ["Al", 0.262, 0.9106, 0.6879], ["O", 0.5728, 0.5665, 0.569], ["Al", 0.2037, 0.712, 0.1777], ["Hf", 0.7164, 0.9211, 0.613], ["Hf", 0.0599, 0.2356, 0.0397], ["Hf", 0.2183, 0.1313, 0.5407], ["O", 0.2596, 0.6497, 0.3133], ["Hf", 0.7879, 0.6874, 0.9702], ["N", 0.1314, 0.0237, 0.6837], ["N", 0.3873, 0.9855, 0.7664], ["Hf", 0.0448, 0.1785, 0.7629], ["Hf", 0.7375, 0.01, 0.3473], ["Hf", 0.5488, 0.1, 0.0905], ["O", 0.3568, 0.6854, 0.5182], ["Hf", 0.5072, 0.1291, 0.7186], ["O", 0.5231, 0.1612, 0.2872], ["N", 0.1856, 0.212, 0.8974], ["O", 0.4017, 0.8907, 0.3107], ["O", 0.6555, 0.7238, 0.8589], ["O", 0.8395, 0.5858, 0.113], ["N", 0.869, 0.0861, 0.6714], ["O", 0.2014, 0.5806, 0.0669], ["N", 0.9419, 0.3809, 0.997], ["N", 0.614, 0.9915, 0.4805], ["N", 0.6858, 0.4561, 0.2763], ["O", 0.7184, 0.3945, 0.519], ["N", 0.9556, 0.081, 0.9173], ["O", 0.9218, 0.316, 0.725], ["O", 0.197, 0.3896, 0.4185], ["Hf", 0.0163, 0.5075, 0.1298], ["N", 0.1695, 0.2807, 0.6535], ["O", 0.2731, 0.1026, 0.3622], ["Hf", 0.3191, 0.0478, 0.9342], ["Hf", 0.9847, 0.6559, 0.6963], ["O", 0.5653, 0.7027, 0.3592], ["O", 0.3258, 0.7608, 0.085], ["O", 0.6964, 0.4611, 0.9832], ["O", 0.7109, 0.0614, 0.9955], ["O", 0.8773, 0.8503, 0.9822], ["O", 0.2022, 0.7613, 0.7018], ["O", 0.1687, 0.8778, 0.2491], ["O", 0.4061, 0.1484, 0.5578], ["O", 0.2375, 0.5442, 0.8098], ["O", 0.0801, 0.8233, 0.4616], ["Hf", 0.863, 0.0247, 0.0699], ["Hf", 0.5409, 0.3899, 0.6062], ["O", 0.6203, 0.9649, 0.2041], ["N", 0.4514, 0.3089, 0.7561], ["O", 0.3984, 0.7234, 0.8202], ["N", 0.9297, 0.8385, 0.7017], ["Hf", 0.5563, 0.3446, 0.9204], ["O", 0.0433, 0.6873, 0.1989], ["Hf", 0.6934, 0.635, 0.25], ["Hf", 0.5262, 0.8558, 0.8226], ["Hf", 0.4536, 0.048, 0.4073], ["Al", 0.7716, 0.0982, 0.8325], ["N", 0.602, 0.7846, 0.6382], ["O", 0.3339, 0.0709, 0.1192], ["O", 0.716, 0.2495, 0.8549], ["O", 0.8703, 0.1972, 0.1454], ["Al", 0.5249, 0.7042, 0.5135], ["O", 0.4705, 0.3802, 0.4326], ["O", 0.629, 0.7159, 0.1026], ["Hf", 0.2455, 0.7068, 0.9122], ["Hf", 0.6995, 0.6232, 0.6964], ["O", 0.3039, 0.9394, 0.5343]]}, "run_times": ["r²SCAN and HSE06 on the channel's crystal in our DFT code (8 atoms): 279 s on 16 vCPUs (AMD EPYC).", "melt, quench and vibrations of the glass with PET-MAD, 6 runs (106 atoms): 945 to 2,847 s each on 4 vCPUs (AMD EPYC, Intel Xeon).", "r²SCAN relaxation of the glass in our DFT code, 6 runs (106 atoms): 215 to 670 s each on 16 vCPUs (AMD EPYC, Intel Xeon).", "levels of the glass in our DFT code, once with HSE06 and twice with dielectric-dependent PBE0, 6 runs (106 atoms): 436 to 1,176 s each on 16 vCPUs (AMD EPYC, Intel Xeon).", "melt and quench of the insulator on the channel with PET-MAD, 10 runs (247 atoms): 934 to 1,339 s each on 16 vCPUs (AMD EPYC).", "r²SCAN relaxation of the stack in our DFT code, 10 runs (247 atoms): 540 to 1,476 s each on 16 vCPUs (Intel Xeon)."]}